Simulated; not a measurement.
{"formula": "HfAl3", "space_group": "I4/mmm", "property": "surface energy and work function", "of": {"face": "(1 0 1)", "terminations": ["Al, with Al at 0.90 Å and Hf at 1.79 Å beneath it as cut", "Al, with Hf at 0.90 Å beneath it as cut"]}, "method": {"name": "r²SCAN on a slab", "program": "dft", "known_error": "In our r²SCAN tests, work functions were 0.2 eV too low on average and up to 0.7 (37 faces of 16 crystals), and five elements' mean surface energies within 21% of measurement; compounds' are untested."}, "notes": ["The surface stress is rough: in our test on one face of a metal, it went from 0.8 to 1.9 N/m with the mesh and the thickness.", "The cut breaks 31.6 Al–Al (2.77 to 2.96 Å) and 21.1 Hf–Al (2.77 to 2.96 Å) bonds per nm², for the two new faces together.", "The slab's two sides differ, so its energy and stress are their means, and any pair of numbers is in the order of the terminations.", "The slab is bare and stoichiometric. A learned potential (PET-OMat) chose its cut and starting positions, from which r²SCAN relaxed it, with its middle held. A reconstruction may have been missed, and no other thickness was tried.", "The values leave out spin–orbit coupling."], "caution": "The crystal's structure or ground state is in some doubt; see the notes after the results.", "structure": {"cell": {"a": 3.921, "c": 8.858}, "sites": [["Hf", "2a", 0, 0, 0], ["Al", "2b", 0, 0, 0.5], ["Al", "4d", 0, 0.5, 0.25]], "relaxed_in": "r²SCAN", "starting_structure": "a calculated one from the Materials Project", "slab": {"atoms": 16, "thickness_A": 14.3, "surface_cell": {"a": 3.92, "b": 5.23, "gamma": 112.0}}}, "values": {"mean_surface_energy_J_per_m2": 1.87, "work_function_eV": [4.16, 4.4], "mean_tensile_surface_stress_averaged_over_directions_N_per_m": 1.4, "outer_atoms_move_out_from_slab_middle_A": [{"Al": -0.17}, {"Al": -0.14}]}, "ground_state": {"method": "r²SCAN", "program": "dft", "energy_above_hull_meV_per_atom": 14, "magnetic_order": "none"}, "notes_on_the_results": {"notes": ["Another cut of this face gives 1.74 J/m².", "The remaining notes are on the crystal's structure and ground state.", "The crystal lies 14 meV per atom above another structure of this formula, one from the Materials Project in space group I4/mmm too but with its atoms arranged differently."]}, "run_times": {"this_property": ["The learned potential PET-OMat, first guess at the structure, which DFT may not use (4 atoms): 9 s on 4 vCPUs (Intel Xeon).", "The learned potential PET-OMat, screening and relaxations of candidate slabs, 3 runs (at most 112 atoms): from 25 s (1 face) to 1.8 min (13 faces) on 16 vCPUs, summing to 2.7 min.", "r²SCAN relaxation in a fixed cell, 4 runs (cell with vacuum): from 12 s (16 atoms, 100 k-points, 4 steps) to 44 s (32 atoms, 35 k-points, 4 steps) on 16 vCPUs (AMD EPYC), summing to 1.8 min.", "r²SCAN single point, 4 runs: from 17 s (8 atoms, 1,672 k-points) to 51 s (32 atoms, 88 k-points, cell with vacuum) on 16 vCPUs (AMD EPYC), summing to 2.0 min.", "r²SCAN single point, 4 runs: from 20 s (4 atoms, 2,940 k-points) to 39 s (4 atoms, 3,080 k-points) on 4 vCPUs (AMD EPYC), summing to 1.9 min.", "Together these used 1.9 vCPU-hours.", "These runs were for 4 cuts of its faces together."]}}